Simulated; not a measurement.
{"material": "amorphous Al₂O₃ on InP", "family": "amorphous insulators on silicon, germanium and other cubic channels", "design": {"channel": "InP", "host": "Al", "guest": null, "share": 0.4, "nitrogen": 0}, "what": "one periodic stack of amorphous Al₂O₃ and InP(001), with two interfaces", "formula": "Al68In48O114P40", "method": "A stack is periodic, with two abrupt interfaces on InP(001), and has no native oxide, interlayer, hydrogen or fixed charge. Both of the channel's faces end in In. The insulator has just enough extra anions to take the electrons of the faces' cut bonds. The insulator was melted and quenched between the faces by the learned potential PET-MAD, with every mass set to 25 u, under restraints that keep the channel whole, its back bonds free of anions, the anions apart and the film unpolarised. Then r²SCAN relaxed it for up to about eight steps at one k-point, with the channel's inner planes held, and lined up the two sides by the potentials at their atoms. The insulator's edges are medians over 6 cells of the glass alone, which PET-MAD quenched and r²SCAN relaxed. They are from PBE0 with 1/ε∞ of exact exchange, in one snapshot of PET-MAD's zero-point and 300 K vibrations. The channel's edges are HSE06's at r²SCAN's lattice, with the valence edge raised as spin–orbit coupling raises r²SCAN's. The code is our DFT code, but for the channel's lattice and spin–orbit shift and the glass's ε∞, which are VASP's.", "check_against_measurements": {"summary": "This method failed its check, against internal photoemission from one group on 12 channels and photoemission from seven groups on silicon. Between channels, a change in the insulator's conduction edge over the channel's valence edge was 0.68 eV off (root mean square), where 0.5 was allowed and predicting no change gives 0.70. A change of insulator was 0.69 eV off for electrons, against 0.64, and 0.87 for holes, against 0.92. Without silica, both were about twice as far off as predicting no change. Against internal photoemission, the conduction edges of insulators other than silica lay 0.5 eV too low on silicon, on average, and 0.5 eV too high on germanium. Barriers for holes were 0.7 eV too high on average, and Al₂O₃'s and HfO₂'s on silicon 0.9 to 2.3 eV too high. Nine of the alloy channels weren't compared, SiGe among them. The channel's gap, which the barrier for electrons subtracts, is unchecked, as are the density, the permittivity and the bonds.", "properties": {}}, "caveats": ["The potential feels no long-range field, and it sets where the ions near the interface end up, and so the interface's dipole. Melting eight pairs again in r²SCAN moved their mean barriers by up to 0.7 eV, and the standard errors leave that out.", "A stack has a gap if r²SCAN gives it over 0.3 eV at its one k-point. The others are averaged in, and the mean is unsound if they are the majority.", "By our own rule, a cell is partly crystallised if its cations' strongest Bragg peak is over half a perfect crystal's. Glassy ones have 0.15 to 0.4 of it, and some lie between.", "The hybrid's gaps of these glasses can miss those of real films by about 2 eV either way. Silica's is 9.9 eV against a measured 8.9 (Afanas'ev and Stesmans, 2000)."], "against_photoemission": "In this design's mean, the insulator's conduction edge over the channel's valence edge is 0.21 eV above one group's measured value, and the barrier for holes is 0.99 eV above what follows from that group's gap of the insulator.", "this_stack": {"electron_barrier_ev": 2.922, "hole_barrier_ev": 2.999, "r2scan_gap_at_one_k_point_ev": 1.896}, "mean_of_all_stacks": {"electron_barrier_ev": 2.929, "hole_barrier_ev": 2.992, "percent_with_a_gap": 100.0}, "partly_crystallised": false, "strongest_bragg_peak_of_the_cations": 0.177, "mean_atom_of_the_channel_faces": {"bonds_to_insulator_anions": 2.625, "bonds_to_insulator_cations": 0.438, "bonds_along_the_face": 0.0, "share_with_under_four_bonds": 0.0}, "largest_force_left_ev_angstrom": 0.148, "quench_ps": 13.8, "structure_from_learned_potential": {"lattice_angstrom": [[11.81, 0.0, 0.0], [0.0, 11.81, 0.0], [0.0, 0.0, 32.324]], "sites_fractional": [["In", 0.0277, 0.0335, 0.4574], ["In", 0.2706, 0.2543, 0.4453], ["In", 0.0457, 0.4891, 0.4686], ["In", 0.2667, 0.7492, 0.446], ["In", 0.5137, 0.9654, 0.455], ["In", 0.7885, 0.2776, 0.4628], ["In", 0.511, 0.4893, 0.4699], ["In", 0.7644, 0.7325, 0.4506], ["P", 0.1351, 0.3816, 0.408], ["P", 0.3975, 0.1121, 0.4117], ["P", 0.1283, 0.8869, 0.4118], ["P", 0.3969, 0.6134, 0.4117], ["P", 0.6376, 0.3772, 0.4183], ["P", 0.8825, 0.1354, 0.4133], ["P", 0.6468, 0.8695, 0.407], ["P", 0.8986, 0.6081, 0.4123], ["In", 0.0041, 0.2561, 0.3647], ["In", 0.256, 0.0052, 0.365], ["In", 0.0008, 0.7514, 0.3668], ["In", 0.2597, 0.5087, 0.3643], ["In", 0.5117, 0.2557, 0.3679], ["In", 0.7595, 0.0096, 0.3648], ["In", 0.5054, 0.7505, 0.365], ["In", 0.7547, 0.5032, 0.3674], ["P", 0.125, 0.125, 0.3197], ["P", 0.375, 0.375, 0.3197], ["P", 0.125, 0.625, 0.3197], ["P", 0.375, 0.875, 0.3197], ["P", 0.625, 0.125, 0.3197], ["P", 0.875, 0.375, 0.3197], ["P", 0.625, 0.625, 0.3197], ["P", 0.875, 0.875, 0.3197], ["In", 0.0, 0.0, 0.274], ["In", 0.25, 0.25, 0.274], ["In", 0.0, 0.5, 0.274], ["In", 0.25, 0.75, 0.274], ["In", 0.5, 0.0, 0.274], ["In", 0.75, 0.25, 0.274], ["In", 0.5, 0.5, 0.274], ["In", 0.75, 0.75, 0.274], ["P", 0.125, 0.375, 0.2283], ["P", 0.375, 0.125, 0.2283], ["P", 0.125, 0.875, 0.2283], ["P", 0.375, 0.625, 0.2283], ["P", 0.625, 0.375, 0.2283], ["P", 0.875, 0.125, 0.2283], ["P", 0.625, 0.875, 0.2283], ["P", 0.875, 0.625, 0.2283], ["In", 0.0, 0.25, 0.1827], ["In", 0.25, 0.0, 0.1827], ["In", 0.0, 0.75, 0.1827], ["In", 0.25, 0.5, 0.1827], ["In", 0.5, 0.25, 0.1827], ["In", 0.75, 0.0, 0.1827], ["In", 0.5, 0.75, 0.1827], ["In", 0.75, 0.5, 0.1827], ["P", 0.125, 0.125, 0.137], ["P", 0.375, 0.375, 0.137], ["P", 0.125, 0.625, 0.137], ["P", 0.375, 0.875, 0.137], ["P", 0.625, 0.125, 0.137], ["P", 0.875, 0.375, 0.137], ["P", 0.625, 0.625, 0.137], ["P", 0.875, 0.875, 0.137], ["In", 0.0042, 0.9972, 0.0925], ["In", 0.247, 0.2498, 0.0915], ["In", 0.0002, 0.4997, 0.0926], ["In", 0.2512, 0.7532, 0.0915], ["In", 0.498, 0.0026, 0.0907], ["In", 0.7449, 0.2555, 0.0914], ["In", 0.5013, 0.5035, 0.0925], ["In", 0.7456, 0.758, 0.09], ["P", 0.1244, 0.3772, 0.0463], ["P", 0.3689, 0.1262, 0.0446], ["P", 0.1394, 0.8893, 0.0451], ["P", 0.3877, 0.6375, 0.0469], ["P", 0.6276, 0.3897, 0.0458], ["P", 0.8816, 0.1279, 0.0501], ["P", 0.6202, 0.8813, 0.0436], ["P", 0.8887, 0.6379, 0.0479], ["In", 0.9855, 0.2636, 0.0011], ["In", 0.2815, 0.9888, 0.9909], ["In", 0.0352, 0.7411, 0.0043], ["In", 0.2574, 0.5084, 0.0078], ["In", 0.4807, 0.2728, 0.0047], ["In", 0.7344, 0.0317, 0.0054], ["In", 0.5006, 0.7546, 0.9913], ["In", 0.7619, 0.5269, 0.0013], ["O", 0.9452, 0.3054, 0.7537], ["O", 0.8122, 0.8445, 0.5811], ["Al", 0.7552, 0.3682, 0.6598], ["O", 0.4794, 0.4402, 0.9015], ["Al", 0.0863, 0.0176, 0.8279], ["Al", 0.9371, 0.9003, 0.779], ["O", 0.9384, 0.0334, 0.8083], ["O", 0.7646, 0.245, 0.6279], ["Al", 0.7178, 0.2218, 0.5698], ["O", 0.8473, 0.1933, 0.9606], ["Al", 0.2116, 0.6111, 0.6398], ["O", 0.4778, 0.679, 0.6892], ["O", 0.7306, 0.6568, 0.8374], ["Al", 0.5367, 0.2751, 0.7088], ["O", 0.678, 0.0155, 0.7836], ["O", 0.9052, 0.3848, 0.6744], ["O", 0.2636, 0.5699, 0.6923], ["Al", 0.3886, 0.5853, 0.7282], ["Al", 0.1081, 0.7774, 0.8434], ["Al", 0.4315, 0.5887, 0.8986], ["Al", 0.733, 0.919, 0.6222], ["Al", 0.5851, 0.1341, 0.7922], ["O", 0.4151, 0.98, 0.5526], ["O", 0.4335, 0.9153, 0.964], ["O", 0.6228, 0.1593, 0.9864], ["Al", 0.6977, 0.9155, 0.9035], ["Al", 0.0184, 0.582, 0.574], ["O", 0.9953, 0.7926, 0.9431], ["Al", 0.3508, 0.6442, 0.5613], ["O", 0.2248, 0.1652, 0.561], ["O", 0.3116, 0.2756, 0.7982], ["O", 0.892, 0.7932, 0.4943], ["O", 0.4541, 0.647, 0.8484], ["O", 0.7838, 0.9781, 0.9444], ["Al", 0.292, 0.2515, 0.6042], ["Al", 0.411, 0.8433, 0.5305], ["Al", 0.7842, 0.3232, 0.9451], ["Al", 0.2429, 0.7246, 0.9395], ["Al", 0.4382, 0.8056, 0.7161], ["O", 0.3892, 0.1308, 0.6122], ["O", 0.7841, 0.1879, 0.5185], ["Al", 0.627, 0.7193, 0.6891], ["Al", 0.6651, 0.8667, 0.7755], ["Al", 0.1638, 0.7883, 0.5846], ["O", 0.9528, 0.1529, 0.6791], ["O", 0.3848, 0.7187, 0.7578], ["Al", 0.08, 0.9072, 0.9234], ["O", 0.7673, 0.4749, 0.7708], ["O", 0.9225, 0.4888, 0.8228], ["Al", 0.314, 0.1384, 0.7724], ["Al", 0.2676, 0.2621, 0.6883], ["O", 0.1446, 0.1538, 0.4797], ["Al", 0.9082, 0.8746, 0.5403], ["Al", 0.8612, 0.1278, 0.6314], ["O", 0.8963, 0.4041, 0.9753], ["O", 0.2874, 0.784, 0.5545], ["Al", 0.5339, 0.1216, 0.6257], ["O", 0.1184, 0.1707, 0.8596], ["O", 0.5573, 0.1691, 0.6737], ["O", 0.5981, 0.982, 0.61], ["O", 0.3469, 0.3601, 0.5696], ["O", 0.6684, 0.2664, 0.9094], ["O", 0.2893, 0.5171, 0.9009], ["Al", 0.3463, 0.9884, 0.8307], ["O", 0.1596, 0.6386, 0.8235], ["Al", 0.8712, 0.0857, 0.9244], ["Al", 0.1093, 0.0763, 0.6287], ["O", 0.0437, 0.5332, 0.9054], ["O", 0.3939, 0.3285, 0.7141], ["O", 0.5963, 0.9521, 0.5113], ["Al", 0.7621, 0.2748, 0.8648], ["O", 0.1905, 0.7649, 0.6393], ["O", 0.1713, 0.6433, 0.9782], ["Al", 0.6555, 0.492, 0.7349], ["O", 0.8102, 0.8239, 0.7916], ["O", 0.6287, 0.6638, 0.4801], ["O", 0.8293, 0.9921, 0.6542], ["O", 0.2958, 0.2778, 0.8877], ["Al", 0.5656, 0.0218, 0.5564], ["Al", 0.905, 0.1185, 0.5479], ["O", 0.1542, 0.6304, 0.5842], ["O", 0.3848, 0.8544, 0.4777], ["O", 0.3469, 0.5757, 0.6105], ["O", 0.0452, 0.8075, 0.5498], ["O", 0.557, 0.4301, 0.6138], ["Al", 0.403, 0.3753, 0.7658], ["O", 0.7896, 0.0844, 0.582], ["O", 0.0699, 0.8662, 0.8], ["O", 0.8629, 0.3523, 0.898], ["O", 0.9827, 0.587, 0.5223], ["O", 0.2263, 0.0532, 0.8064], ["O", 0.2738, 0.1448, 0.7221], ["O", 0.0764, 0.5365, 0.6566], ["O", 0.7041, 0.777, 0.6443], ["Al", 0.3405, 0.1498, 0.9114], ["Al", 0.9254, 0.44, 0.7722], ["O", 0.5619, 0.8299, 0.8926], ["Al", 0.9901, 0.2854, 0.7039], ["Al", 0.4734, 0.9359, 0.9122], ["Al", 0.9503, 0.0002, 0.6888], ["O", 0.0633, 0.5102, 0.752], ["Al", 0.1292, 0.2329, 0.5256], ["O", 0.9247, 0.9154, 0.7279], ["Al", 0.6008, 0.6433, 0.5319], ["Al", 0.1651, 0.5571, 0.8729], ["O", 0.5702, 0.4974, 0.5325], ["O", 0.7697, 0.9347, 0.8562], ["O", 0.1258, 0.6679, 0.4709], ["O", 0.3909, 0.6882, 0.9386], ["Al", 0.1053, 0.1652, 0.9151], ["Al", 0.7201, 0.6646, 0.9313], ["O", 0.3309, 0.8461, 0.8302], ["Al", 0.3085, 0.4158, 0.5214], ["O", 0.9499, 0.0044, 0.518], ["O", 0.6972, 0.4192, 0.8539], ["Al", 0.9294, 0.4965, 0.637], ["O", 0.5063, 0.4935, 0.7503], ["O", 0.7641, 0.7788, 0.902], ["O", 0.4849, 0.7235, 0.5499], ["O", 0.9015, 0.396, 0.4894], ["O", 0.4519, 0.2094, 0.9382], ["Al", 0.6257, 0.4463, 0.9014], ["O", 0.6585, 0.6751, 0.9801], ["O", 0.3003, 0.494, 0.7663], ["O", 0.328, 0.3477, 0.6441], ["O", 0.9883, 0.2436, 0.5424], ["O", 0.351, 0.3874, 0.9744], ["Al", 0.4202, 0.748, 0.8095], ["O", 0.4407, 0.0703, 0.7979], ["O", 0.1361, 0.3377, 0.7007], ["O", 0.606, 0.6049, 0.9011], ["O", 0.1646, 0.4269, 0.8364], ["O", 0.6971, 0.187, 0.8253], ["Al", 0.5913, 0.1601, 0.934], ["Al", 0.2195, 0.8953, 0.6633], ["Al", 0.9742, 0.4139, 0.9249], ["O", 0.8438, 0.1404, 0.8751], ["O", 0.2082, 0.9622, 0.6062], ["O", 0.8522, 0.5997, 0.9354], ["O", 0.7569, 0.3679, 0.5595], ["Al", 0.3072, 0.0471, 0.5791], ["O", 0.1105, 0.9224, 0.8708], ["Al", 0.9034, 0.3723, 0.5437], ["Al", 0.4121, 0.4378, 0.6128], ["Al", 0.1686, 0.5193, 0.7918], ["O", 0.166, 0.3737, 0.5125], ["O", 0.3375, 0.559, 0.5184], ["Al", 0.1375, 0.4876, 0.7041], ["O", 0.1661, 0.7083, 0.8929], ["O", 0.383, 0.3582, 0.4789], ["O", 0.0651, 0.2939, 0.9381], ["O", 0.0159, 0.0469, 0.9298], ["O", 0.704, 0.6278, 0.5706], ["Al", 0.9673, 0.6695, 0.9107], ["O", 0.5675, 0.7957, 0.8094], ["Al", 0.0214, 0.7191, 0.5031], ["O", 0.9595, 0.7377, 0.8607], ["O", 0.6866, 0.4374, 0.9516], ["Al", 0.7956, 0.0626, 0.8284], ["O", 0.1927, 0.1909, 0.6413], ["O", 0.9234, 0.6432, 0.6113], ["Al", 0.6686, 0.4769, 0.5826], ["Al", 0.3518, 0.3874, 0.92], ["O", 0.7718, 0.4904, 0.6287], ["O", 0.9871, 0.0951, 0.5999], ["O", 0.5786, 0.1674, 0.5727], ["O", 0.6557, 0.3697, 0.7005], ["Al", 0.7879, 0.7026, 0.6057], ["Al", 0.7783, 0.5179, 0.8243], ["Al", 0.5951, 0.7098, 0.8572], ["O", 0.3393, 0.8904, 0.6925], ["O", 0.5923, 0.0296, 0.9097], ["Al", 0.8194, 0.7837, 0.8472], ["O", 0.5356, 0.2528, 0.7638], ["O", 0.2077, 0.8706, 0.9493], ["O", 0.0911, 0.9749, 0.6696], ["O", 0.3778, 0.0266, 0.8832], ["O", 0.5916, 0.8361, 0.7257], ["Al", 0.2122, 0.2864, 0.8412], ["O", 0.9743, 0.4427, 0.5856], ["O", 0.2268, 0.1122, 0.9423], ["O", 0.6997, 0.6087, 0.708]]}, "structure_after_r2scan": {"lattice_angstrom": [[11.81, 0.0, 0.0], [0.0, 11.81, 0.0], [0.0, 0.0, 32.324]], "sites_fractional": [["In", 0.0194, 0.0241, 0.4572], ["In", 0.2595, 0.2485, 0.4454], ["In", 0.0278, 0.4839, 0.4669], ["In", 0.2554, 0.7379, 0.4474], ["In", 0.5007, 0.9588, 0.4549], ["In", 0.7787, 0.2672, 0.4612], ["In", 0.502, 0.4802, 0.468], ["In", 0.7481, 0.7257, 0.4501], ["P", 0.1274, 0.3784, 0.4079], ["P", 0.3906, 0.1095, 0.4123], ["P", 0.124, 0.8808, 0.4116], ["P", 0.3897, 0.6082, 0.4121], ["P", 0.6311, 0.3709, 0.4173], ["P", 0.8778, 0.1284, 0.4125], ["P", 0.6371, 0.8662, 0.4068], ["P", 0.8883, 0.6051, 0.4123], ["In", 0.9998, 0.2515, 0.3648], ["In", 0.2517, 0.0013, 0.3652], ["In", 0.9955, 0.7471, 0.3671], ["In", 0.2542, 0.5039, 0.3644], ["In", 0.506, 0.251, 0.3674], ["In", 0.754, 0.0041, 0.3648], ["In", 0.4985, 0.7449, 0.3651], ["In", 0.7493, 0.498, 0.3669], ["P", 0.125, 0.125, 0.3197], ["P", 0.375, 0.375, 0.3197], ["P", 0.125, 0.625, 0.3197], ["P", 0.375, 0.875, 0.3197], ["P", 0.625, 0.125, 0.3197], ["P", 0.875, 0.375, 0.3197], ["P", 0.625, 0.625, 0.3197], ["P", 0.875, 0.875, 0.3197], ["In", 0.0, 0.0, 0.274], ["In", 0.25, 0.25, 0.274], ["In", 0.0, 0.5, 0.274], ["In", 0.25, 0.75, 0.274], ["In", 0.5, 0.0, 0.274], ["In", 0.75, 0.25, 0.274], ["In", 0.5, 0.5, 0.274], ["In", 0.75, 0.75, 0.274], ["P", 0.125, 0.375, 0.2283], ["P", 0.375, 0.125, 0.2283], ["P", 0.125, 0.875, 0.2283], ["P", 0.375, 0.625, 0.2283], ["P", 0.625, 0.375, 0.2283], ["P", 0.875, 0.125, 0.2283], ["P", 0.625, 0.875, 0.2283], ["P", 0.875, 0.625, 0.2283], ["In", 0.0, 0.25, 0.1827], ["In", 0.25, 0.0, 0.1827], ["In", 0.0, 0.75, 0.1827], ["In", 0.25, 0.5, 0.1827], ["In", 0.5, 0.25, 0.1827], ["In", 0.75, 0.0, 0.1827], ["In", 0.5, 0.75, 0.1827], ["In", 0.75, 0.5, 0.1827], ["P", 0.125, 0.125, 0.137], ["P", 0.375, 0.375, 0.137], ["P", 0.125, 0.625, 0.137], ["P", 0.375, 0.875, 0.137], ["P", 0.625, 0.125, 0.137], ["P", 0.875, 0.375, 0.137], ["P", 0.625, 0.625, 0.137], ["P", 0.875, 0.875, 0.137], ["In", 0.0014, 0.9991, 0.0922], ["In", 0.2441, 0.2509, 0.0906], ["In", 0.9968, 0.5018, 0.0916], ["In", 0.2485, 0.7539, 0.0911], ["In", 0.4961, 0.0033, 0.0893], ["In", 0.7433, 0.2558, 0.0909], ["In", 0.5, 0.5039, 0.0917], ["In", 0.7426, 0.7596, 0.0889], ["P", 0.1154, 0.3737, 0.0446], ["P", 0.3593, 0.1217, 0.0432], ["P", 0.1307, 0.885, 0.0442], ["P", 0.3796, 0.6339, 0.0458], ["P", 0.62, 0.3842, 0.0444], ["P", 0.8745, 0.1245, 0.0484], ["P", 0.6132, 0.8786, 0.0412], ["P", 0.8776, 0.6327, 0.0457], ["In", 0.9733, 0.2601, 0.9989], ["In", 0.2653, 0.9829, 0.9891], ["In", 0.0246, 0.7372, 0.0031], ["In", 0.248, 0.5054, 0.0065], ["In", 0.4684, 0.2693, 0.003], ["In", 0.7238, 0.033, 0.0027], ["In", 0.4848, 0.7506, 0.9894], ["In", 0.7486, 0.5205, 0.9985], ["O", 0.9242, 0.2962, 0.7527], ["O", 0.7922, 0.8376, 0.5796], ["Al", 0.7337, 0.3598, 0.6583], ["O", 0.4596, 0.4306, 0.8986], ["Al", 0.0661, 0.0048, 0.8247], ["Al", 0.9164, 0.8886, 0.7765], ["O", 0.918, 0.0222, 0.8056], ["O", 0.7435, 0.2368, 0.6265], ["Al", 0.6995, 0.2156, 0.5684], ["O", 0.8274, 0.1831, 0.9585], ["Al", 0.1883, 0.6045, 0.639], ["O", 0.4571, 0.6699, 0.6872], ["O", 0.7097, 0.6469, 0.8352], ["Al", 0.5157, 0.2675, 0.7076], ["O", 0.6563, 0.0056, 0.7814], ["O", 0.8832, 0.3767, 0.6733], ["O", 0.2408, 0.5631, 0.6912], ["Al", 0.3676, 0.5763, 0.7264], ["Al", 0.0861, 0.7669, 0.8416], ["Al", 0.4124, 0.5794, 0.8965], ["Al", 0.7128, 0.9124, 0.6204], ["Al", 0.5644, 0.1252, 0.7897], ["O", 0.3985, 0.9737, 0.5524], ["O", 0.4154, 0.9084, 0.9618], ["O", 0.6075, 0.1565, 0.9837], ["Al", 0.6781, 0.907, 0.9013], ["Al", 0.9966, 0.5733, 0.5726], ["O", 0.9776, 0.7838, 0.9417], ["Al", 0.3282, 0.6389, 0.561], ["O", 0.2076, 0.1597, 0.5598], ["O", 0.2897, 0.2664, 0.7961], ["O", 0.8733, 0.7872, 0.4934], ["O", 0.4338, 0.6381, 0.8463], ["O", 0.7647, 0.97, 0.9416], ["Al", 0.2709, 0.2477, 0.6029], ["Al", 0.3883, 0.8368, 0.5311], ["Al", 0.7644, 0.3131, 0.943], ["Al", 0.2262, 0.7181, 0.9372], ["Al", 0.4171, 0.7964, 0.7139], ["O", 0.3707, 0.1289, 0.6113], ["O", 0.7703, 0.1843, 0.518], ["Al", 0.6061, 0.7109, 0.6868], ["Al", 0.6447, 0.8571, 0.773], ["Al", 0.1402, 0.779, 0.5838], ["O", 0.93, 0.1452, 0.6783], ["O", 0.3645, 0.7097, 0.7557], ["Al", 0.0613, 0.8984, 0.9212], ["O", 0.7472, 0.4664, 0.7685], ["O", 0.9005, 0.4788, 0.8215], ["Al", 0.2925, 0.13, 0.7699], ["Al", 0.245, 0.2556, 0.6866], ["O", 0.1322, 0.1483, 0.4788], ["Al", 0.8887, 0.8693, 0.539], ["Al", 0.8404, 0.12, 0.6301], ["O", 0.8787, 0.395, 0.9727], ["O", 0.2649, 0.7786, 0.5545], ["Al", 0.5152, 0.1171, 0.6247], ["O", 0.1001, 0.1613, 0.8575], ["O", 0.5381, 0.1602, 0.6733], ["O", 0.5786, 0.9767, 0.6088], ["O", 0.3264, 0.3568, 0.5686], ["O", 0.6479, 0.2577, 0.9066], ["O", 0.2694, 0.5083, 0.8994], ["Al", 0.3262, 0.98, 0.8281], ["O", 0.1377, 0.629, 0.8219], ["Al", 0.8524, 0.0772, 0.9216], ["Al", 0.0901, 0.0706, 0.6276], ["O", 0.0233, 0.5262, 0.9042], ["O", 0.3725, 0.3193, 0.7126], ["O", 0.5881, 0.957, 0.51], ["Al", 0.7422, 0.2653, 0.8621], ["O", 0.1663, 0.7588, 0.6383], ["O", 0.1591, 0.6389, 0.9773], ["Al", 0.6345, 0.4845, 0.7329], ["O", 0.7892, 0.8134, 0.7893], ["O", 0.6112, 0.6576, 0.4796], ["O", 0.8089, 0.9841, 0.6526], ["O", 0.2765, 0.2698, 0.8857], ["Al", 0.5483, 0.0178, 0.5553], ["Al", 0.8886, 0.1118, 0.5471], ["O", 0.1317, 0.6224, 0.5836], ["O", 0.3707, 0.8493, 0.4781], ["O", 0.3251, 0.5713, 0.6102], ["O", 0.0245, 0.8012, 0.5491], ["O", 0.535, 0.4239, 0.6128], ["Al", 0.382, 0.3665, 0.7643], ["O", 0.7708, 0.077, 0.5805], ["O", 0.0491, 0.8547, 0.7977], ["O", 0.8425, 0.3422, 0.8958], ["O", 0.9635, 0.581, 0.5209], ["O", 0.2053, 0.0421, 0.8034], ["O", 0.2506, 0.137, 0.7199], ["O", 0.0536, 0.5293, 0.6557], ["O", 0.683, 0.7704, 0.6425], ["Al", 0.3213, 0.1417, 0.9092], ["Al", 0.9047, 0.4312, 0.7709], ["O", 0.5413, 0.8211, 0.8905], ["Al", 0.9681, 0.2772, 0.7028], ["Al", 0.4532, 0.9277, 0.9096], ["Al", 0.9295, 0.9923, 0.6871], ["O", 0.0416, 0.5014, 0.7509], ["Al", 0.1127, 0.2279, 0.5243], ["O", 0.904, 0.9051, 0.7256], ["Al", 0.5793, 0.6374, 0.531], ["Al", 0.1451, 0.549, 0.8715], ["O", 0.5489, 0.4915, 0.5317], ["O", 0.7491, 0.9257, 0.8537], ["O", 0.1088, 0.6649, 0.4702], ["O", 0.3733, 0.6795, 0.9366], ["Al", 0.0867, 0.1554, 0.9128], ["Al", 0.6984, 0.6557, 0.9291], ["O", 0.3133, 0.8379, 0.8282], ["Al", 0.2905, 0.4131, 0.5202], ["O", 0.9344, 0.9983, 0.5169], ["O", 0.6764, 0.4095, 0.8513], ["Al", 0.9071, 0.4887, 0.6357], ["O", 0.4854, 0.4855, 0.7483], ["O", 0.7419, 0.769, 0.8993], ["O", 0.4631, 0.7172, 0.5495], ["O", 0.8871, 0.3884, 0.4881], ["O", 0.4324, 0.1999, 0.9364], ["Al", 0.6059, 0.4354, 0.8991], ["O", 0.6397, 0.6678, 0.9782], ["O", 0.2797, 0.485, 0.7651], ["O", 0.3045, 0.3443, 0.643], ["O", 0.9722, 0.2368, 0.5413], ["O", 0.3389, 0.383, 0.9726], ["Al", 0.4009, 0.7389, 0.8072], ["O", 0.4196, 0.0627, 0.7955], ["O", 0.1136, 0.3305, 0.6997], ["O", 0.5852, 0.5951, 0.8991], ["O", 0.1441, 0.4181, 0.8353], ["O", 0.6767, 0.1775, 0.8226], ["Al", 0.5715, 0.1515, 0.9316], ["Al", 0.1989, 0.8898, 0.6614], ["Al", 0.9548, 0.404, 0.922], ["O", 0.8237, 0.1313, 0.8723], ["O", 0.1913, 0.9589, 0.606], ["O", 0.8308, 0.5924, 0.9345], ["O", 0.7365, 0.3623, 0.5579], ["Al", 0.2905, 0.043, 0.5786], ["O", 0.0898, 0.9123, 0.8684], ["Al", 0.8839, 0.3635, 0.5422], ["Al", 0.3901, 0.4333, 0.612], ["Al", 0.1478, 0.5094, 0.7905], ["O", 0.1493, 0.3678, 0.5108], ["O", 0.3118, 0.5573, 0.5178], ["Al", 0.1152, 0.4802, 0.7028], ["O", 0.1482, 0.7003, 0.8909], ["O", 0.3689, 0.357, 0.4784], ["O", 0.0465, 0.285, 0.9357], ["O", 0.9969, 0.0377, 0.9276], ["O", 0.6808, 0.6213, 0.5702], ["Al", 0.9451, 0.6617, 0.9097], ["O", 0.548, 0.7857, 0.8071], ["Al", 0.0026, 0.7131, 0.502], ["O", 0.9382, 0.7289, 0.8595], ["O", 0.667, 0.4277, 0.9494], ["Al", 0.775, 0.0531, 0.8256], ["O", 0.1715, 0.1864, 0.6398], ["O", 0.9011, 0.6349, 0.6096], ["Al", 0.6466, 0.4701, 0.5814], ["Al", 0.3331, 0.3787, 0.9181], ["O", 0.7506, 0.4813, 0.6272], ["O", 0.9676, 0.0882, 0.599], ["O", 0.56, 0.1628, 0.5718], ["O", 0.6344, 0.362, 0.699], ["Al", 0.7669, 0.6965, 0.6042], ["Al", 0.7567, 0.5087, 0.822], ["Al", 0.5749, 0.7011, 0.8552], ["O", 0.3194, 0.8821, 0.6903], ["O", 0.5724, 0.0208, 0.9076], ["Al", 0.7981, 0.7741, 0.8448], ["O", 0.5146, 0.2459, 0.7625], ["O", 0.1891, 0.8636, 0.9472], ["O", 0.0706, 0.969, 0.6683], ["O", 0.3574, 0.0187, 0.8807], ["O", 0.5706, 0.8267, 0.7236], ["Al", 0.192, 0.2774, 0.8394], ["O", 0.9535, 0.4343, 0.5845], ["O", 0.2082, 0.1047, 0.9406], ["O", 0.6792, 0.6014, 0.7063]]}, "definitions": "The barrier for holes is the channel's valence edge less the insulator's, and that for electrons is the insulator's conduction edge less the channel's. By our own rule, the glass's valence edge passes over one filled level for every 20 anions, which in oxides usually puts it 0.2 to 0.7 eV under the highest, and with nitrogen can put it further. Its conduction edge passes over up to as many empty levels that are spread over fewer than ten atoms.", "run_times": ["r²SCAN and HSE06 on the channel's crystal in our DFT code (8 atoms): 28 s on 16 vCPUs (AMD EPYC).", "melt, quench and vibrations of the glass with PET-MAD, 6 runs (125 atoms): 1,840 to 2,189 s each on 4 vCPUs (Intel Xeon).", "r²SCAN relaxation of the glass in our DFT code, 6 runs (125 atoms): 111 to 282 s each on 16 vCPUs (AMD EPYC, Intel Xeon).", "levels of the glass in our DFT code, once with HSE06 and twice with dielectric-dependent PBE0, 6 runs (125 atoms): 141 to 354 s each on 16 vCPUs (AMD EPYC, Intel Xeon).", "melt and quench of the insulator on the channel with PET-MAD, 10 runs (270 atoms): 1,100 to 2,019 s each on 16 vCPUs (AMD EPYC, Intel Xeon).", "r²SCAN relaxation of the stack in our DFT code, 10 runs (270 atoms): 130 to 333 s each on 16 vCPUs (AMD EPYC, Intel Xeon)."]}